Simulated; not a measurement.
{"formula": "YScS3", "space_group": "Pnma", "property": "electric field gradients and quadrupole couplings", "method": {"name": "r²SCAN", "program": "dft", "known_error": "In our tests on 74 crystals, 83 quadrupole couplings of various elements lay typically 10% from the measured ones, and within 25% four times in five, though small ones can be far off."}, "notes": ["The gradients are for atoms at rest. Vzz is the tensor's principal value of largest size. A coupling is the size of eQVzz/h, for the isotope's tabulated quadrupole moment Q (Stone, IAEA, INDC(NDS)-0833, 2021). A site's number counts its element's sites in the structure's order."], "caution": "The crystal's structure or ground state is in some doubt; see the notes after the results.", "values": {"sites": {"Y": {"Vzz_1e21_V_per_m2": 4.54, "asymmetry": 0.07}, "Sc": {"Vzz_1e21_V_per_m2": 2.08, "asymmetry": 0.18, "Vzz_axis": "at 66° to its shortest bond (to S)", "isotope": "45Sc", "quadrupole_coupling_size_MHz": 11.1, "highest_NQR_line_MHz": 2.37}, "S1": {"Vzz_1e21_V_per_m2": -1.85, "asymmetry": 0.5, "isotope": "33S", "quadrupole_coupling_size_MHz": 3.11, "highest_NQR_line_MHz": 1.62}, "S2": {"Vzz_1e21_V_per_m2": -2.62, "asymmetry": 0.67, "isotope": "33S", "quadrupole_coupling_size_MHz": 4.39, "highest_NQR_line_MHz": 2.35}, "S3": {"Vzz_1e21_V_per_m2": -4.81, "asymmetry": 0.06, "isotope": "33S", "quadrupole_coupling_size_MHz": 8.07, "highest_NQR_line_MHz": 4.04}}}, "structure": {"cell": {"a": 7.918, "b": 3.726, "c": 13.944}, "sites": [["Y", "4c", 0.1337, 0.25, 0.2024], ["Sc", "4c", 0.3067, 0.25, 0.9616], ["S", "4c", 0.0102, 0.25, 0.3909], ["S", "4c", 0.157, 0.25, 0.795], ["S", "4c", 0.3437, 0.25, 0.5552]], "relaxed_in": "r²SCAN", "starting_structure": "a calculated one from the Alexandria database"}, "ground_state": {"method": "r²SCAN", "program": "dft", "energy_above_hull_meV_per_atom": 59, "magnetic_order": "none"}, "notes_on_the_results": {"notes": ["The remaining notes are on the crystal's structure and ground state.", "Another structure of this formula, one from our own calculations in space group Cmcm, lies 50 meV per atom below the crystal.", "At its size, the gap in r²SCAN is typically 20 to 40% too narrow, by our tests, and can be under half the real one."]}, "run_times": {"this_property": ["r²SCAN single point with electric field gradients (20 atoms, 96 k-points): 18 s on 4 vCPUs (AMD EPYC)."]}}